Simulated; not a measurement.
{"formula": "Pb2Np3S8", "space_group": "C2/m", "property": "altermagnetism and spin splitting", "method": {"name": "r²SCAN+rVV10", "program": "dft", "known_error": "Its classing of a given order agreed with a second analysis for all 137 antiferromagnets in our tests, so it is as sure as the calculated order and structure."}, "notes": ["These values belong to the calculated collinear order, which may well not be the real one, and another order would have others.", "The values leave out spin–orbit coupling.", "The remaining notes are on the crystal's structure and ground state.", "A partly filled 5f shell has several states in r²SCAN, and a calculation can end in one that is up to 0.1 eV per atom above the lowest, with another gap and another ranking of the magnetic orders.", "The moments on neptunium are the spins alone, without the orbital moment, which opposes the spin and is usually as large or larger. The real moments on neptunium, and their order, may be quite different, or they may vanish.", "r²SCAN puts the filled 5f levels of neptunium too high and the empty ones too low, so the real gap may be much wider than r²SCAN's.", "r²SCAN+rVV10 can choose the wrong magnetic order, or give one to a crystal that really has none."], "structure": {"cell": {"a": 14.085, "b": 8.028, "c": 6.882, "beta": 109.22}, "sites": [["Pb", "4i", 0.2691, 0, 0.841], ["Np", "2a", 0, 0, 0], ["Np", "4h", 0, 0.2582, 0.5], ["S", "4i", 0.1071, 0, 0.4088], ["S", "4i", 0.3846, 0, 0.5536], ["S", "8j", 0.1139, 0.2294, 0.9004]], "relaxed_in": "r²SCAN+rVV10", "starting_structure": "a calculated one from the Alexandria database"}, "values": {"is_altermagnet": false, "largest_spin_moment_within_a_sphere_μB": 2.92}, "ground_state": {"method": "r²SCAN+rVV10", "program": "dft", "energy_above_hull_meV_per_atom": 95, "magnetic_order": "antiferromagnetic"}, "notes_on_the_results": {"notes": ["In the calculated order, spins are parallel out to 3.88 Å, and opposed in half of the Np1–Np2 pairs at 4.02 Å and in all of the Np2–Np2 pairs at 4.15 Å. An element's sites are numbered as they come in the structure. The real crystal's pattern can be another.", "It isn't an altermagnet, since a translation takes one spin's atoms to the other's, which makes the two spins' bands the same at every k-point. None of the orders that were searched is one."]}}